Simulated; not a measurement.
{"formula": "Hf2NbMn", "space_group": "P4/mmm", "property": "orbital make-up of the electronic states", "method": {"name": "r²SCAN, with Löwdin's projections of the states", "program": "our DFT code", "known_error": "In our tests on 61 crystals, our DFT code and VASP agreed within 0.05 eV on a centre and 1 point on a share nine times in ten, but another choice of orbitals often changes a share by 10 to 60% of itself, and typically moves a centre by 0.1 eV, or by 0.3 for an early metal's d and 0.7 for a metal's p."}, "notes": ["Our DFT code projects the states on free atoms' orbitals, made orthogonal by Löwdin's method, and our own script averages over energy, so counts and shares are approximate.", "A shell's centre is the mean energy of the middle 80% of its filled states, over all its element's atoms, and its marks are the means around their 10% and 90% points. Its count includes its share of the bonds, so a formally empty shell has one too.", "Energies are from the Fermi level, and states are counted down to −12 eV, or −17 for Hf 5d and Nb 4d. A shell may have gaps between its marks, so its centre is a mean and needn't be a level. Weight in a distant band can pull a mark far out, and the centre too.", "Densities of states are of both spins, and are converged to about 5%, except beside narrow peaks and in dips. Those at the Fermi level are averaged over about 0.1 eV, so beside a steep edge they take in its tail.", "The rest of the states lies in shells that aren't named, such as most elements' outer s, or in no orbital, as between the atoms. Most metals' empty p shells aren't projected on, so their neighbours' counts and shares take in part of that weight.", "These states are calculated without spin–orbit coupling, which would split Hf 5d.", "The remaining notes are on the crystal's structure and ground state.", "A non-collinear magnetic order, of which none was calculated, may be lower.", "r²SCAN can give a metal moments that are too large, or that the real one lacks, and can choose the wrong order."], "values": {"filled_shells": {"Hf 5d": {"electrons_per_atom": 3.1, "centre_eV": -1.67, "lower_mark_eV": -3.6, "upper_mark_eV": -0.3}, "Nb 4d": {"electrons_per_atom": 4.5, "centre_eV": -1.35, "lower_mark_eV": -3.2, "upper_mark_eV": -0.3}, "Mn 3d": {"electrons_per_atom": 5.5, "centre_eV": -2.92, "lower_mark_eV": -3.8, "upper_mark_eV": -1.1}}, "states_at_the_fermi_level_per_eV_per_atom": 1.12, "mean_states_per_eV_per_atom_in_ranges_from_the_fermi_level": {"−1.5 to 0 eV": 1.18, "−0.3 to 0 eV": 1.26, "0 to 0.3 eV": 1.07, "0 to 1.5 eV": 0.96}, "shares_at_the_fermi_level_percent": {"Hf 5d": 44, "Nb 4d": 27, "Mn 3d": 15, "the rest": 14}, "states_at_the_fermi_level_per_eV_per_atom_of_its_element": {"Hf 5d": 0.98, "Nb 4d": 1.2, "Mn 3d": 0.68}}, "structure": {"cell": {"a": 3.429, "c": 6.504}, "sites": [["Hf", "2g", 0, 0, 0.252], ["Nb", "1c", 0.5, 0.5, 0], ["Mn", "1d", 0.5, 0.5, 0.5]], "relaxed_in": "r²SCAN", "starting_structure": "a calculated one from the Alexandria database"}, "ground_state": {"method": "r²SCAN", "program": "our DFT code", "energy_above_hull_meV_per_atom": 108, "magnetic_order": "antiferromagnetic"}, "notes_on_the_results": {"notes": ["Within 1.5 eV of the Fermi level the density of states, per eV and atom and averaged over about 0.1 eV, is highest (1.52) at −0.70 eV. It stays above half of that from −1.23 to +1.33 eV. Within 1.5 eV of the Fermi level it is lowest (0.36) at the upper end of that range."]}, "run_times": {"this_property": ["Our DFT code, r²SCAN single point with density of states (8 atoms, 300 k-points, 1,805-point k-mesh for the density of states, spin-polarised): 32 s on 16 vCPUs (Intel Xeon)."]}}